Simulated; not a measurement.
{"formula": "Mg30NiMnO32", "space_group": "P4/mmm", "property": "Bader charges", "method": {"name": "r²SCAN+U (U = 2.4 eV on Ni and 1.7 eV on Mn), with Bader's analysis of the density", "program": "our DFT code", "known_error": "In our tests on over 100 crystals, our DFT code's and VASP's mean charges of an element differed by 0.01 e in the median, and by about 0.3 e at most, in perchlorates, where our DFT code's match a calculation with all the electrons."}, "notes": ["Sites are numbered by element in the order of the structure's list, and are given only where an element's atoms differ by 0.05 e or more.", "A Bader charge is not an oxidation state: in a salt it's usually smaller, and in an alloy it also counts how the atoms share the space.", "Our own script averages the atoms' charges, and gives any maximum of the density on a bond between two like atoms of a non-metal or metalloid to those atoms.", "The remaining notes are on the crystal's structure and ground state.", "In our tests on oxides, the gap in r²SCAN with a U missed measured ones by 0.5 eV on average, and was about as often too wide as too narrow.", "r²SCAN+U can choose the wrong magnetic order, or give one to a crystal that really has none."], "caution": "The crystal's structure or ground state is in some doubt; see the notes after the results.", "structure": {"cell": {"a": 8.424, "c": 8.425}, "sites": [["Mg", "1a", 0, 0, 0], ["Mg", "1b", 0, 0, 0.5], ["Mg", "2e", 0, 0.5, 0.5], ["Mg", "2f", 0, 0.5, 0], ["Mg", "4j", 0.2506, 0.2506, 0], ["Mg", "4k", 0.2491, 0.2491, 0.5], ["Mg", "8s", 0.25, 0, 0.2498], ["Mg", "8t", 0.2496, 0.5, 0.2485], ["Ni", "1c", 0.5, 0.5, 0], ["Mn", "1d", 0.5, 0.5, 0.5], ["O", "2g", 0, 0, 0.2498], ["O", "2h", 0.5, 0.5, 0.2454], ["O", "4i", 0, 0.5, 0.2491], ["O", "4l", 0.2499, 0, 0], ["O", "4m", 0.2492, 0, 0.5], ["O", "4n", 0.2479, 0.5, 0], ["O", "4o", 0.2438, 0.5, 0.5], ["O", "8r", 0.2504, 0.2504, 0.25]], "relaxed_in": "r²SCAN+U (U = 2.4 eV on Ni and 1.7 eV on Mn)", "starting_structure": "a calculated one from the Materials Project"}, "values": {"mean_charges_e": {"Mg": 1.74, "Ni": 1.24, "Mn": 1.47, "O": -1.72}, "charges_of_unlike_sites_e": {"O1": -1.74, "O2": -1.61, "O3": -1.74, "O4": -1.74, "O5": -1.74, "O6": -1.67, "O7": -1.7, "O8": -1.74}, "mean_basin_volumes_Å3": {"Mg": 4.5, "Ni": 8.7, "Mn": 8.9, "O": 14.0}}, "ground_state": {"method": "r²SCAN+U", "program": "our DFT code", "energy_above_hull_meV_per_atom": 4, "magnetic_order": "ferrimagnetic", "kind_of_order_is_decided_in_this_method": false}, "notes_on_the_results": {"notes": ["The remaining notes are on the crystal's structure and ground state.", "The lowest calculated mixture of competing phases rests on the fitted energy of Ni, with which that metal's compounds are usually off by 0.1 eV for each of its atoms, and seldom by over 0.3. Alloys and other metal-rich compounds of Ni are left out in r²SCAN+U, and one of them might lower the mixture.", "The magnetic order is undecided, since the lowest states are too close to rank with confidence."]}, "run_times": {"this_property": ["Our DFT code, r²SCAN+U single point with Bader charges (64 atoms, 96 k-points, spin-polarised): 2.5 min on 16 vCPUs (Intel Xeon)."]}}